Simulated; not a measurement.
{"formula": "LiLa(CO3)2", "space_group": "C2/c", "property": "elastic stiffness", "method": {"name": "r²SCAN, from the stresses under strains of about 1% with the atoms relaxed, at 0 K", "program": "dft", "known_error": "In our tests of r²SCAN on semiconductors and insulators without moments, the bulk modulus was typically 6% from the measured one (167 crystals), and the shear modulus 4%, mostly too high (57)."}, "notes": ["The constants are the independent ones, in Voigt's notation, with x along a and y in the plane of a and b.", "The first three moduli are a polycrystal's, as Hill's means of Reuss's and Voigt's bounds, and they give the sound speeds and the Debye temperature. The hydrostatic bulk modulus is a single crystal's, in the limit of zero pressure. The minimum conductivity is Cahill's estimate of what vibrations alone would carry in the same solid fully disordered, at high temperature, and isn't the crystal's.", "An elastically stable crystal can still have unstable vibrations.", "The remaining notes are on the crystal's structure and ground state.", "The gap in r²SCAN is typically 20 to 30% too narrow, by our tests."], "structure": {"cell": {"a": 10.175, "b": 7.874, "c": 6.884, "beta": 124.78}, "sites": [["Li", "4e", 0, 0.2475, 0.25], ["La", "4e", 0, 0.8053, 0.25], ["C", "8f", 0.2321, 0.4425, 0.6273], ["O", "8f", 0.1211, 0.0852, 0.1961], ["O", "8f", 0.1237, 0.3308, 0.5592], ["O", "8f", 0.2029, 0.4147, 0.0211]], "relaxed_in": "r²SCAN", "starting_structure": "a calculated one from the Materials Project"}, "values": {"bulk_modulus_GPa": 97.1, "shear_modulus_GPa": 36.7, "young_modulus_GPa": 97.8, "poisson_ratio": 0.33, "elastically_stable": true, "elastic_constants_GPa": {"C11": 148, "C12": 84.1, "C13": 74.7, "C22": 144, "C23": 77.5, "C33": 141, "C44": 41.2, "C55": 44.5, "C66": 46.5, "C15": 21.3, "C25": 7.6, "C35": 21.9, "C46": 20.9}, "density_g_per_cm3": 3.9, "hydrostatic_bulk_modulus_GPa": 93.5, "bulk_modulus_bounds_GPa": [93.5, 101], "shear_modulus_bounds_GPa": [33.8, 39.6], "universal_anisotropy_index": 0.93, "bulk_over_shear_modulus": 2.65, "young_moduli_along_x_y_z_GPa": [87.1, 82.4, 86.7], "linear_compressibilities_along_x_y_z_per_TPa": [3.64, 2.72, 4.34], "longitudinal_sound_speed_km_per_s": 6.12, "transverse_sound_speed_km_per_s": 3.07, "mean_sound_speed_km_per_s": 3.44, "debye_temperature_K": 456, "minimum_lattice_thermal_conductivity_W_per_m_K": 1.4}, "ground_state": {"method": "r²SCAN", "program": "dft", "energy_above_hull_meV_per_atom": 0, "magnetic_order": "none"}, "run_times": {"this_property": ["r²SCAN relaxation in a fixed cell for the elastic constants, 9 runs (20 atoms, 105 k-points): from 10 s (2 steps) to 54 s (7 steps) on 16 vCPUs (AMD EPYC), summing to 3.6 min."]}}